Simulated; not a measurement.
{"formula": "SrIn2O4", "space_group": "Pnma", "property": "a U for most anions' p and metals' d shells, and the gap", "method": {"name": "ACBN0, starting from the crystal as relaxed in r²SCAN", "program": "Octopus 16.4; Quantum ESPRESSO 7.5", "run_in": "PBEsol+U by ACBN0", "as_run": ["Octopus calculated a U, less its J, for each shell below, from its own orbitals and occupations by ACBN0, self-consistently in PBEsol, without spin or spin–orbit coupling and with no atom moved."], "by_quantity": ["band gap: PBEsol with ACBN0's U's"], "in_general": "ACBN0 gives most anions' p shells and most metals' filled or filling d shells a U, from their Hartree–Fock energy, self-consistently in PBEsol without spin–orbit coupling. Its orbitals aren't orthogonalised, which can change gaps by 1 eV. A magnet starts from its ground state's order, and its orbitals' states aren't searched. On 67 crystals, four magnetic, our tests missed measured gaps by 0.5 eV on average, and by up to 2.4. Octopus calculates the U's and the bands, and Quantum ESPRESSO checks the gap with the same U's. Our own scripts read the gaps from them."}, "notes": ["Octopus calculated a U, less its J, for each shell below, from its own orbitals and occupations by ACBN0, self-consistently in PBEsol, without spin or spin–orbit coupling and with no atom moved.", "The band edges were sought on the k-mesh, and at the ground state's own edges and nearest valleys."], "structure": {"cell": {"a": 9.85, "b": 3.276, "c": 11.531}, "sites": [["Sr", "4c", 0.2442, 0.25, 0.1526], ["In", "4c", 0.0695, 0.25, 0.3887], ["In", "4c", 0.0812, 0.25, 0.8939], ["O", "4c", 0.0805, 0.25, 0.5745], ["O", "4c", 0.2933, 0.25, 0.8334], ["O", "4c", 0.3792, 0.25, 0.5211], ["O", "4c", 0.4773, 0.25, 0.2828]], "relaxed_in": "r²SCAN", "starting_structure": "a measured one from the Crystallography Open Database"}, "values": {"band_gap_by_ACBN0_in_eV": 4.44, "mean_U_of_the_most_electronegative_anion's_p_shell_by_ACBN0_in_eV": 8.5}, "notes_on_the_results": {"notes": ["Hubbard U: In1 4d 14.42, In2 4d 14.52, O1 2p 8.33, O2 2p 8.79, O3 2p 8.37 and O4 2p 8.64 eV. No other shell gets one. A state counts towards a U by its share on that shell, so the U is smaller, often by half, where the shell's band mixes with another.", "Band gap: those U's give 4.44 eV (Quantum ESPRESSO, which checks it, gives 4.46 eV). It is indirect, and the least direct one is 4.53 eV. In plain PBEsol, on the same structure, the gap is 1.94 eV."]}, "run_times": {"this_calculation": ["Octopus, PBEsol ACBN0 self-consistent DFT+U ground state with a second run without U (28 atoms, 16 k-points, 20×58×68 real-space grid): 60 min on 16 vCPUs (AMD EPYC)."]}}